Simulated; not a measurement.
{"formula": "CsKTl2Cl8", "space_group": "I-4", "property": "orbital make-up of the electronic states", "method": {"name": "r²SCAN+rVV10, with Löwdin's projections of the states", "program": "our DFT code", "known_error": "In our tests on 61 crystals, our DFT code and VASP agreed within 0.05 eV on a centre and 1 point on a share nine times in ten, but another choice of orbitals often changes a share by 10 to 60% of itself, and typically moves a centre by 0.1 eV, or by 0.3 for an early metal's d and 0.7 for a metal's p."}, "notes": ["Our DFT code projects the states on free atoms' orbitals, made orthogonal by Löwdin's method, and our own script averages over energy, so counts and shares are approximate.", "A shell's centre is the mean energy of the middle 80% of its filled states, over all its element's atoms, and its marks are the means around their 10% and 90% points. Its count includes its share of the bonds, so a formally empty shell has one too.", "Energies are from the valence-band top, and states are counted down to −17 eV. A shell may have gaps between its marks, so its centre is a mean and needn't be a level. Weight in a distant band can pull a mark far out, and the centre too.", "The shares of the highest filled and the lowest empty state are means over any states that are degenerate with them. Those within 0.3 eV can differ, since a flatter band nearby can outweigh that state.", "The rest of the states lies in shells that aren't named, such as most elements' outer s, or in no orbital, as between the atoms. Most metals' empty p shells aren't projected on, so their neighbours' counts and shares take in part of that weight.", "The empty d shell of Cs isn't projected on, so the other atoms' shares take in part of that weight.", "These states are calculated without spin–orbit coupling, which would split Cs 5p and Tl 6p.", "The remaining notes are on the crystal's structure and ground state.", "The gap of a halide in r²SCAN+rVV10 is typically 25 to 35% too narrow, by our tests."], "structure": {"cell": {"a": 7.12, "c": 15.314}, "sites": [["Cs", "2a", 0, 0, 0], ["K", "2c", 0, 0.5, 0.25], ["Tl", "2b", 0, 0, 0.5], ["Tl", "2d", 0, 0.5, 0.75], ["Cl", "8g", 0.1553, 0.2374, 0.4084], ["Cl", "8g", 0.1797, 0.733, 0.8337]], "relaxed_in": "r²SCAN+rVV10", "starting_structure": "a calculated one from the Alexandria database"}, "values": {"filled_shells": {"Cs 5p": {"electrons_per_atom": 6.0, "centre_eV": -5.36, "lower_mark_eV": -5.5, "upper_mark_eV": -4.4}, "K 3p": {"electrons_per_atom": 6.0, "centre_eV": -11.03, "lower_mark_eV": -11.1, "upper_mark_eV": -11.0}, "Tl 6s": {"electrons_per_atom": 1.0, "centre_eV": -5.6, "lower_mark_eV": -13.5, "upper_mark_eV": -4.6}, "Tl 6p": {"electrons_per_atom": 1.3, "centre_eV": null, "lower_mark_eV": null, "upper_mark_eV": -1.6}, "Cl 3p": {"electrons_per_atom": 5.5, "centre_eV": -0.88, "lower_mark_eV": -2.7, "upper_mark_eV": -0.1}}, "shares_within_0.3_eV_of_the_valence_band_top_percent": {"Cl 3p": 98, "the rest": 2}, "shares_within_0.3_eV_of_the_conduction_band_bottom_percent": {"Cl 3p": 44, "Tl 6s": 41, "the rest": 15}, "shares_of_the_highest_filled_state_percent": {"Cl 3p": 99, "the rest": 1}, "shares_of_the_lowest_empty_state_percent": {"Cl 3p": 40, "Tl 6s": 38, "the rest": 22}}, "ground_state": {"method": "r²SCAN+rVV10", "program": "our DFT code", "energy_above_hull_meV_per_atom": 32, "magnetic_order": "none"}, "notes_on_the_results": {"notes": ["Part of Tl 6p lies far down, among the s bands, which pull its lower mark down to −13.6 eV, and can pull its centre too, which comes out at −5.70 eV, so neither is given as a value.", "The highest energy at which Cs 5p holds most of the states is −5.29 eV, and the next band begins 0.35 eV above that. The highest energy at which K 3p holds most of the states is −10.99 eV, and the next band begins 1.10 eV above that."]}, "run_times": {"this_property": ["Our DFT code, r²SCAN+rVV10 single point with density of states (12 atoms, 4×4×4 k-mesh, 9×9×9 k-mesh for the density of states): 35 s on 16 vCPUs (Intel Xeon)."]}}